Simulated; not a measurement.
{"formula": "C10H8O4", "space_group": "C2/c", "property": "orbital make-up of the electronic states", "method": {"name": "r²SCAN+rVV10, with Löwdin's projections of the states", "program": "our DFT code", "known_error": "In our tests on 61 crystals, our DFT code and VASP agreed within 0.05 eV on a centre and 1 point on a share nine times in ten, but another choice of orbitals often changes a share by 10 to 60% of itself, and typically moves a centre by 0.1 eV, or by 0.3 for an early metal's d and 0.7 for a metal's p."}, "notes": ["Our DFT code projects the states on free atoms' orbitals, made orthogonal by Löwdin's method, and our own script averages over energy, so counts and shares are approximate.", "A shell's centre is the mean energy of the middle 80% of its filled states, over all its element's atoms, and its marks are the means around their 10% and 90% points. Its count includes its share of the bonds, so a formally empty shell has one too.", "What a shell has below the lowest energy that is counted, as in the 2s bands of N, O and F, is left out, so its count can be short.", "Energies are from the valence-band top, and states are counted down to −12 eV. A shell may have gaps between its marks, so its centre is a mean and needn't be a level. Weight in a distant band can pull a mark far out, and the centre too.", "The shares of the highest filled and the lowest empty state are means over any states that are degenerate with them. Those within 0.3 eV can differ, since a flatter band nearby can outweigh that state.", "The rest of the states lies in shells that aren't named, such as most elements' outer s, or in no orbital, as between the atoms.", "The remaining notes are on the crystal's structure and ground state.", "In a crystal of molecules, the gap in r²SCAN+rVV10 was typically 35 to 45% narrower than by G₀W₀ in our tests."], "caution": "The crystal's structure or ground state is in some doubt; see the notes after the results.", "structure": {"cell": {"a": 11.624, "b": 8.222, "c": 9.711, "beta": 126.38}, "sites": [["C", "8f", 0.0147, 0.1662, 0.337], ["C", "8f", 0.062, 0.3139, 0.1551], ["C", "8f", 0.0831, 0.4212, 0.2981], ["C", "8f", 0.1001, 0.3111, 0.4381], ["C", "8f", 0.1425, 0.2944, 0.0854], ["H", "8f", 0.0193, 0.0553, 0.3997], ["H", "8f", 0.1414, 0.4652, 0.831], ["H", "8f", 0.1814, 0.3118, 0.5748], ["H", "8f", 0.1792, 0.1634, 0.8757], ["O", "8f", 0.0966, 0.2128, 0.9554], ["O", "8f", 0.2316, 0.1334, 0.8257]], "relaxed_in": "r²SCAN+rVV10", "starting_structure": "a measured one from the Crystallography Open Database"}, "values": {"filled_shells": {"C 2p": {"electrons_per_atom": 2.6, "centre_eV": -4.14, "lower_mark_eV": -8.8, "upper_mark_eV": -0.5}, "H 1s": {"electrons_per_atom": 0.6, "centre_eV": -5.99, "lower_mark_eV": -9.2, "upper_mark_eV": -2.0}, "O 2p": {"electrons_per_atom": 4.6, "centre_eV": -3.67, "lower_mark_eV": -7.9, "upper_mark_eV": -0.8}}, "shares_within_0.3_eV_of_the_valence_band_top_percent": {"C 2p": 69, "O 2p": 24, "H 1s": 3, "the rest": 4}, "shares_within_0.3_eV_of_the_conduction_band_bottom_percent": {"C 2p": 65, "O 2p": 26, "H 1s": 1, "the rest": 8}, "shares_of_the_highest_filled_state_percent": {"C 2p": 68, "O 2p": 26, "H 1s": 3, "the rest": 4}, "shares_of_the_lowest_empty_state_percent": {"C 2p": 65, "O 2p": 25, "H 1s": 1, "the rest": 8}}, "ground_state": {"method": "r²SCAN+rVV10", "program": "our DFT code", "energy_above_hull_meV_per_atom": 331, "magnetic_order": "none"}, "notes_on_the_results": {"notes": ["The remaining notes are on the crystal's structure and ground state.", "Its volume ends 8% smaller than in the measured structure from which it began. The calculation leaves out thermal and zero-point expansion.", "Another structure of this formula, one from the Materials Project in space group P-1, whose strongest bonds, judged by their lengths, form chains, lies 108 meV per atom below the crystal."]}, "run_times": {"this_property": ["Our DFT code, r²SCAN+rVV10 single point with density of states (44 atoms, 4×4×4 k-mesh, 9×9×9 k-mesh for the density of states): 82 s on 16 vCPUs (Intel Xeon)."]}}